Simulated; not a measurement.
{"formula": "Sr5Cr3O12F", "space_group": "P2_1", "property": "electric field gradients and quadrupole couplings", "method": {"name": "r²SCAN+U (U = 1 eV on Cr)", "program": "dft", "known_error": "In our tests on 74 crystals, none a known magnet or with a U, 83 quadrupole couplings lay typically 10% from the measured ones, but small ones can be far off, and in four salts with nearly degenerate d orbitals Fe's Mössbauer splittings were mostly 1.6 to 3 times too large."}, "notes": ["The gradients are for atoms at rest. Vzz is the tensor's principal value of largest size. A coupling is the size of eQVzz/h, for the isotope's tabulated quadrupole moment Q (Stone, IAEA, INDC(NDS)-0833, 2021). A site's number counts its element's sites in the structure's order.", "The gradients are those of the magnetic state, whose order, uneven filling of the orbitals or slight distortion can give a site a gradient or an asymmetry that the structure's symmetry forbids. Where it makes a site's atoms differ, the largest is given. An NQR line leaves out the hyperfine field of that order, which would split it.", "The remaining notes are on the crystal's structure and ground state.", "r²SCAN+U can choose the wrong magnetic order, or give one to a crystal that really has none.", "With a U, an order of the d orbitals can distort a crystal far more than it really does."], "caution": "Some of these results are doubtful; see the notes after them.", "values": {"sites": {"Sr1": {"Vzz_1e21_V_per_m2": 2.35, "asymmetry": 0.95, "isotope": "87Sr", "quadrupole_coupling_size_MHz": 17.4, "highest_NQR_line_MHz": 2.67}, "Sr2": {"Vzz_1e21_V_per_m2": 2.38, "asymmetry": 0.99, "isotope": "87Sr", "quadrupole_coupling_size_MHz": 17.6, "highest_NQR_line_MHz": 2.68}, "Sr3": {"Vzz_1e21_V_per_m2": 2.35, "asymmetry": 0.97, "isotope": "87Sr", "quadrupole_coupling_size_MHz": 17.3, "highest_NQR_line_MHz": 2.65}, "Sr4": {"Vzz_1e21_V_per_m2": -6.78, "asymmetry": 0.08, "isotope": "87Sr", "quadrupole_coupling_size_MHz": 50.0, "highest_NQR_line_MHz": 8.32}, "Sr5": {"Vzz_1e21_V_per_m2": -6.33, "asymmetry": 0.07, "isotope": "87Sr", "quadrupole_coupling_size_MHz": 46.7, "highest_NQR_line_MHz": 7.78}, "Cr1": {"Vzz_1e21_V_per_m2": 8.98, "asymmetry": 0.53, "isotope": "53Cr", "quadrupole_coupling_size_MHz": 32.6, "highest_NQR_line_MHz": 17.0}, "Cr2": {"Vzz_1e21_V_per_m2": 9.07, "asymmetry": 0.46, "isotope": "53Cr", "quadrupole_coupling_size_MHz": 32.9, "highest_NQR_line_MHz": 17.0}, "Cr3": {"Vzz_1e21_V_per_m2": 9.0, "asymmetry": 0.48, "isotope": "53Cr", "quadrupole_coupling_size_MHz": 32.7, "highest_NQR_line_MHz": 16.9}, "O1": {"Vzz_1e21_V_per_m2": -4.34, "asymmetry": 0.8, "Vzz_axis": "at 88° to its shortest bond (to Cr)", "isotope": "17O", "quadrupole_coupling_size_MHz": 2.69, "highest_NQR_line_MHz": 0.734}, "O2": {"Vzz_1e21_V_per_m2": -5.05, "asymmetry": 0.43, "Vzz_axis": "at 88° to its shortest bond (to Cr)", "isotope": "17O", "quadrupole_coupling_size_MHz": 3.12, "highest_NQR_line_MHz": 0.906}, "O3": {"Vzz_1e21_V_per_m2": -4.11, "asymmetry": 0.89, "Vzz_axis": "at 87° to its shortest bond (to Cr)", "isotope": "17O", "quadrupole_coupling_size_MHz": 2.54, "highest_NQR_line_MHz": 0.684}, "O4": {"Vzz_1e21_V_per_m2": -3.54, "asymmetry": 0.98, "isotope": "17O", "quadrupole_coupling_size_MHz": 2.19, "highest_NQR_line_MHz": 0.581}, "O5": {"Vzz_1e21_V_per_m2": -4.35, "asymmetry": 0.78, "Vzz_axis": "at 88° to its shortest bond (to Cr)", "isotope": "17O", "quadrupole_coupling_size_MHz": 2.69, "highest_NQR_line_MHz": 0.737}, "O6": {"Vzz_1e21_V_per_m2": -5.01, "asymmetry": 0.44, "Vzz_axis": "at 88° to its shortest bond (to Cr)", "isotope": "17O", "quadrupole_coupling_size_MHz": 3.1, "highest_NQR_line_MHz": 0.898}, "O7": {"Vzz_1e21_V_per_m2": -3.55, "asymmetry": 0.98, "isotope": "17O", "quadrupole_coupling_size_MHz": 2.2, "highest_NQR_line_MHz": 0.583}, "O8": {"Vzz_1e21_V_per_m2": -4.3, "asymmetry": 0.81, "Vzz_axis": "at 88° to its shortest bond (to Cr)", "isotope": "17O", "quadrupole_coupling_size_MHz": 2.66, "highest_NQR_line_MHz": 0.727}, "O9": {"Vzz_1e21_V_per_m2": -5.04, "asymmetry": 0.43, "Vzz_axis": "at 88° to its shortest bond (to Cr)", "isotope": "17O", "quadrupole_coupling_size_MHz": 3.12, "highest_NQR_line_MHz": 0.904}, "O10": {"Vzz_1e21_V_per_m2": -4.12, "asymmetry": 0.89, "Vzz_axis": "at 87° to its shortest bond (to Cr)", "isotope": "17O", "quadrupole_coupling_size_MHz": 2.55, "highest_NQR_line_MHz": 0.687}, "O11": {"Vzz_1e21_V_per_m2": -4.12, "asymmetry": 0.89, "Vzz_axis": "at 87° to its shortest bond (to Cr)", "isotope": "17O", "quadrupole_coupling_size_MHz": 2.55, "highest_NQR_line_MHz": 0.686}, "O12": {"Vzz_1e21_V_per_m2": -3.53, "asymmetry": 0.99, "isotope": "17O", "quadrupole_coupling_size_MHz": 2.18, "highest_NQR_line_MHz": 0.579}, "F": {"Vzz_1e21_V_per_m2": -0.91, "asymmetry": 0.02}}}, "structure": {"cell": {"a": 9.952, "b": 7.437, "c": 9.953, "beta": 119.99}, "sites": [["Sr", "2a", 0.0095, 0, 0.2598], ["Sr", "2a", 0.2407, 0.9968, 0.75], ["Sr", "2a", 0.2496, 0.4976, 0.5096], ["Sr", "2a", 0.3331, 0.749, 0.1686], ["Sr", "2a", 0.3337, 0.249, 0.1654], ["Cr", "2a", 0.0304, 0.5003, 0.1309], ["Cr", "2a", 0.3689, 0.4964, 0.8992], ["Cr", "2a", 0.3996, 0.9969, 0.5305], ["O", "2a", 0.0891, 0.3171, 0.2475], ["O", "2a", 0.0942, 0.6829, 0.2478], ["O", "2a", 0.1282, 0.5014, 0.0312], ["O", "2a", 0.1662, 0.9958, 0.9793], ["O", "2a", 0.2507, 0.6781, 0.8367], ["O", "2a", 0.2535, 0.3128, 0.8497], ["O", "2a", 0.3131, 0.0011, 0.3339], ["O", "2a", 0.34, 0.1792, 0.5887], ["O", "2a", 0.3483, 0.8134, 0.5947], ["O", "2a", 0.403, 0.4975, 0.3722], ["O", "2a", 0.4685, 0.5004, 0.0966], ["O", "2a", 0.4796, 0.4977, 0.8133], ["F", "2a", 0.0004, 0.9926, 0.5002]], "relaxed_in": "r²SCAN+U (U = 1 eV on Cr)", "starting_structure": "a calculated one from the Materials Project"}, "ground_state": {"method": "r²SCAN+U", "program": "dft", "energy_above_hull_meV_per_atom": 0, "magnetic_order": "ferromagnetic", "kind_of_order_is_decided_in_this_method": false}, "notes_on_the_results": {"notes": ["By Löwdin's projections, O2's p orbital along the axis of Vzz holds 1.71 electrons, and the two across it 1.56 each on average; O6's p orbital along the axis of Vzz holds 1.71 electrons, and the two across it 1.56 each on average; O9's p orbital along the axis of Vzz holds 1.71 electrons, and the two across it 1.56 each on average. These counts move charge from anions to cations, so they compare only between sites with like neighbours, and to about 0.03 electron. In our tests an imbalance of under 0.2 electron followed the gradient poorly.", "Where the asymmetry is near 1, Vzz's sign and axis say little.", "The remaining notes are on the crystal's structure and ground state.", "The crystal's structure is within 0.1 Å of space group P6_3.", "The crystal's relaxation began in space group P6_3/m with 42 atoms in the primitive cell, and didn't keep that symmetry.", "The magnetic order is undecided, since the lowest states are too close to rank with confidence.", "The gap depends on the order: in r²SCAN+U and on the same k-points, another state, with opposed spins and no net moment, has a gap that is 0.07 eV wider.", "The electrons with a U may settle in several states, and this is the lowest that a search found in this cell.", "In our tests on oxides of tetravalent or pentavalent Cr, so narrow a gap in r²SCAN with a U was typically a quarter of HSE06's. So it may be several times too narrow, though the only one that we could set against measurement was too wide."]}, "run_times": {"this_property": ["r²SCAN+U single point with electric field gradients (42 atoms, 72 k-points, spin-polarised): 2.7 min on 16 vCPUs (AMD EPYC).", "r²SCAN+U single point (42 atoms, 72 k-points, spin-polarised): 2.8 min on 16 vCPUs (AMD EPYC).", "Together these used 87 vCPU-minutes."]}}